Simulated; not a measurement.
{"formula": "C8H24Ge4MnN2S10", "space_group": "I-4", "property": "refractive index and optical absorption", "method": {"name": "r²SCAN+rVV10 by independent particles, moved to HSE06's gap, without excitons, local fields, phonons or spin–orbit coupling", "program": "dft", "known_error": "We have no test on magnets, and in our tests on 54 other crystals with direct gaps over 1.2 eV, it missed the refractive index measured below the gap by 3% on average."}, "notes": ["In a magnet one shift for all transitions is crude, and those within an ion's own shell, which colour many such crystals, are missing.", "The onsets share the error of HSE06's gap. In our tests on eight chalcogenides of divalent manganese, HSE06 missed the measured gap by 0.3 eV on average, and was about 1 eV too narrow in the one oxide.", "The remaining notes are on the crystal's structure and ground state.", "Without a U, the gap in r²SCAN+rVV10 of a compound with moments on an open d shell can be several times too narrow.", "r²SCAN+rVV10 can choose the wrong magnetic order, or give one to a crystal that really has none."], "structure": {"cell": {"a": 9.403, "c": 14.201}, "sites": [["N", "2a", 0, 0, 0], ["N", "2c", 0, 0.5, 0.25], ["H", "8g", 0.0386, 0.1485, 0.1053], ["H", "8g", 0.0812, 0.1392, 0.8967], ["H", "8g", 0.0577, 0.3578, 0.1444], ["H", "8g", 0.0561, 0.7148, 0.2342], ["H", "8g", 0.0974, 0.3723, 0.3532], ["H", "8g", 0.0834, 0.7934, 0.016], ["Mn", "2b", 0, 0, 0.5], ["Ge", "8g", 0.0734, 0.3233, 0.6606], ["C", "8g", 0.0345, 0.6237, 0.189], ["C", "8g", 0.0503, 0.8814, 0.0608], ["S", "4f", 0, 0.5, 0.5659], ["S", "8g", 0.1076, 0.7562, 0.7477], ["S", "8g", 0.1679, 0.1555, 0.5778]], "relaxed_in": "r²SCAN+rVV10", "starting_structure": "a calculated one from the Materials Project"}, "values": {"refractive_index_at_long_wavelengths": 1.98, "electronic_permittivity": 3.9, "refractive_index_at_589_nm": 2.04, "refractive_index_at_589_nm_by_polarisation": {"across c": 2.05, "along c": 2.03}, "birefringence_at_long_wavelengths": 0.018, "birefringence_at_589_nm": 0.018, "abbe_number": 20, "onset_of_direct_absorption_at_1_per_μm_eV": 3.46, "onset_above_band_gap_eV": 0.07, "onset_of_direct_absorption_at_10_per_μm_eV": 4.01, "direct_absorption_at_589_nm_per_μm": 0, "efficiency_of_an_ideal_solar_cell_0.5_μm_thick_by_direct_absorption_percent": 1.0}, "ground_state": {"method": "r²SCAN+rVV10", "program": "dft", "energy_above_hull_meV_per_atom": 52, "magnetic_order": "antiferromagnetic"}, "notes_on_the_results": {"notes": ["Every transition is moved up by 1.11 eV, which makes the least direct gap 3.46 eV, as in HSE06. The band gap in HSE06 is 3.39 eV, and without phonons nothing is absorbed between the two.", "The transition across r²SCAN+rVV10's least direct gap is weak: its Kane energy 2|p|²/m is 0.15 eV, as a mean over polarisations (0.00 across c and 0.45 along c). The first transition at that point whose mean Kane energy is 1 eV or more lies 1.35 eV higher.", "Up to 10 eV, the mean ε₂, smoothed by 0.1 eV, has 5 peaks, of which the lowest in energy and the most prominent are 0.78 at 4.0 eV, 5.0 at 6.4 eV, 5.8 at 7.8 eV and 6.5 at 8.7 eV.", "The remaining notes are on the crystal's structure and ground state.", "The spins lie 9.4 Å or more apart and hardly couple, so they would be paramagnetic at all but the lowest temperatures."]}, "run_times": {"this_property": ["HSE06 single point with band energies (98 atoms, 4 k-points, bands at 3 k-points, spin-polarised): 88 s on 32 vCPUs (AMD EPYC).", "r²SCAN+rVV10 single point with independent-particle optics, 2 runs (98 atoms, 32 k-points, spin-polarised): 2.4 min (1 k-point for the optics, 144 empty bands) and 66 min (285 empty bands, k·p interpolation between the k-points) on 16 vCPUs (AMD EPYC).", "Together these used 19 vCPU-hours."]}}